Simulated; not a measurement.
{"formula": "DyZrSb", "space_group": "I4/mmm", "property": "Bader charges", "method": {"name": "r²SCAN+rVV10, with Bader's analysis of the density", "program": "our DFT code", "known_error": "In our tests on ten compounds of lanthanides with 4f in the core, our DFT code's charge on the lanthanide was 0.03 to 0.08 e higher than VASP's, and no other element's differed by more."}, "notes": ["A Bader charge is not an oxidation state: in a salt it's usually smaller, and in an alloy it also counts how the atoms share the space.", "Our own script averages the atoms' charges, and gives any maximum of the density on a bond between two like atoms of a non-metal or metalloid to those atoms.", "Electrons between the atoms, as in an electride, count as an atom's unless the density has a maximum there.", "The values leave out spin–orbit coupling.", "The remaining notes are on the crystal's structure and ground state.", "Dy is calculated as trivalent, with its 4f electrons held in the core, so their moment and levels are left out. Its PAW file is pslibrary's, regenerated with an added f projector that was set by agreement with VASP."], "caution": "The crystal's structure or ground state is in some doubt; see the notes after the results.", "structure": {"cell": {"a": 4.248, "c": 16.565}, "sites": [["Dy", "4e", 0, 0, 0.1769], ["Zr", "4c", 0, 0.5, 0], ["Sb", "4e", 0, 0, 0.3668]], "relaxed_in": "r²SCAN+rVV10", "starting_structure": "a calculated one from the Materials Project"}, "values": {"mean_charges_e": {"Dy": 1.36, "Zr": 0.57, "Sb": -1.93}, "mean_basin_volumes_Å3": {"Dy": 19.3, "Zr": 20.1, "Sb": 35.3}}, "ground_state": {"method": "r²SCAN+rVV10", "program": "our DFT code", "energy_above_hull_meV_per_atom": 0, "magnetic_order_without_4f_moments": "antiferromagnetic", "kind_of_order_is_decided_in_this_method": false}, "notes_on_the_results": {"notes": ["The remaining notes are on the crystal's structure and ground state.", "The magnetic order is undecided, since the lowest states are too close to rank with confidence. DFT often gives a metal weak moments, outside its 4f shells, that the real one lacks, so this one's may not be real.", "A further run with spin–orbit coupling ended with markedly other moments than the ground state's, which may or may not be the coupling's doing."]}, "run_times": {"this_property": ["Our DFT code, r²SCAN+rVV10 single point with Bader charges (12 atoms, 288 k-points, spin-polarised): 76 s on 16 vCPUs (AMD EPYC)."]}}